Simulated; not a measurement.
{"formula": "Mn2PdTe6", "space_group": "P-31m", "property": "electric field gradients and quadrupole couplings", "method": {"name": "r²SCAN+rVV10", "program": "our DFT code", "known_error": "In our tests on 74 crystals, none a known magnet or with a U, 83 quadrupole couplings lay typically 10% from the measured ones, but small ones can be far off, and in four salts with nearly degenerate d orbitals Fe's Mössbauer splittings were mostly 1.6 to 3 times too large."}, "notes": ["The gradients are for atoms at rest. Vzz is the tensor's principal value of largest size. A coupling is the size of eQVzz/h, for the isotope's tabulated quadrupole moment Q (Stone, IAEA, INDC(NDS)-0833, 2021).", "Spin–orbit coupling is left out, which can move the gradients at and beside Te. In our tests it moved some heavy elements' by next to nothing, and Bi's in Bi₂Se₃ by over half.", "The gradient at Pd is what is left of large parts that cancel. In our repeats of gradients over 0.3 × 10²¹ V/m² that passed our other checks, our DFT code's and VASP's sizes differed by over a quarter at 3 of 36 sites of Pd and 12 of 55 of Pt.", "The gradients are those of the magnetic state, whose order, uneven filling of the orbitals or slight distortion can give a site a gradient or an asymmetry that the structure's symmetry forbids. Where it makes a site's atoms differ, the largest is given. An NQR line leaves out the hyperfine field of that order, which would split it.", "The remaining notes are on the crystal's structure and ground state.", "r²SCAN+rVV10 can give a metal moments that are too large, or that the real one lacks, and can choose the wrong order."], "caution": "Some of these results are doubtful; see the notes after them.", "structure": {"cell": {"a": 6.879, "c": 5.649}, "sites": [["Mn", "2c", "1/3", "2/3", 0], ["Pd", "1a", 0, 0, 0], ["Te", "6k", 0.3333, 0, 0.2577]], "relaxed_in": "r²SCAN+rVV10", "starting_structure": "a calculated one from the Alexandria database"}, "values": {"sites": {"Mn": {"Vzz_1e21_V_per_m2": 1.0, "asymmetry": 0.0, "Vzz_axis": "along c", "isotope": "55Mn", "quadrupole_coupling_size_MHz": 7.94, "highest_NQR_line_MHz": 2.38}, "Pd": {"Vzz_1e21_V_per_m2": 0.79, "asymmetry": 0.0, "isotope": "105Pd", "quadrupole_coupling_size_MHz": 12.6, "highest_NQR_line_MHz": 3.78}, "Te": {"Vzz_1e21_V_per_m2": 16.8, "asymmetry": 0.32}}}, "ground_state": {"method": "r²SCAN+rVV10", "program": "our DFT code", "energy_above_hull_meV_per_atom": 25, "magnetic_order": "ferromagnetic"}, "notes_on_the_results": {"notes": ["By Löwdin's projections, Mn's d orbitals hold 5.52 electrons, and dxy + dx²−y² − (dxz + dyz)/2 − dz² is +0.02, with z along the axis of Vzz. These counts move charge from anions to cations, so they compare only between sites with like neighbours, and to about 0.03 electron. A positive imbalance makes Vzz more positive, but uneven p orbitals, which aren't counted, often outweigh it.", "At Pd and Te, a coarser mesh of k-points may change the gradient by up to a quarter, or by 0.04 × 10²¹ V/m² where it is small."]}, "run_times": {"this_property": ["Our DFT code, r²SCAN+rVV10 single point with electric field gradients, 2 runs (9 atoms, spin-polarised): 58 s (1,100 k-points) and 89 s (2,160 k-points) on 16 vCPUs (AMD EPYC).", "Our DFT code, r²SCAN+rVV10 single point (9 atoms, 576 k-points, spin-polarised): 38 s on 16 vCPUs (AMD EPYC).", "Together these used 49 vCPU-minutes."]}}